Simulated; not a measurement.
{"formula": "K3O(NO2)", "space_group": "I4cm", "property": "second-order optical susceptibility", "method": {"name": "r²SCAN perturbation theory to third order, for the electrons at low frequency with the ions held", "program": "The DFT code, with our own scripts for the figures over directions", "known_error": "The error of these figures isn't known, since our tests against measurement counted no such run."}, "notes": ["The response has local fields but no excitons, and keeps r²SCAN's own gap, which is about 0.3 eV on its k-mesh, though a mesh can miss the band edges."], "caution": "Some of these results are doubtful; see the notes after them.", "structure": {"cell": {"a": 7.157, "c": 10.37}, "sites": [["K", "4a", 0, 0, 0], ["K", "8c", 0.1868, 0.6868, 0.2603], ["N", "4b", 0.5, 0, 0.0314], ["O", "4a", 0, 0, 0.2462], ["O", "8c", 0.1054, 0.6054, 0.9657]], "relaxed_in": "r²SCAN", "starting_structure": "a measured one from the Crystallography Open Database"}, "values": {"powder_d_pm_per_V": null, "largest_d_with_pump_and_harmonic_polarised_alike_pm_per_V": null}, "ground_state": {"method": "r²SCAN", "program": "dft", "energy_above_hull_meV_per_atom": 22, "magnetic_order": "none"}, "notes_on_the_results": {"notes": ["This run failed a check, so its figures are only in these notes, as calculated, and aren't given as values. In r²SCAN the least direct gap is only 0.41 eV, under our limit of 0.7 eV, below which a response of third order depends strongly on the gap, and may not be converged.", "d = χ⁽²⁾/2 in pm/V, with x, y and z along a, b and c: d₃₃ = −149, d₃₁ = −118, and symmetry gives the rest.", "Kurtz and Perry's root mean square over orientations, as for a powder, is 147 pm/V. With the pump and its harmonic polarised alike, d reaches 179 pm/V, at θ = 41° from z, at any φ.", "The electrons' refractive index at low frequency is 2.294 for light polarised across c and 2.242 along it. Miller's ratio, the powder's d over the cube of the mean susceptibility of 4.19, is 2.011 pm/V. The run bounds its own numerical error at 0.05 pm/V in an entry of d.", "The remaining notes are on the crystal's structure and ground state.", "In r²SCAN, a gap as narrow as this crystal's is often half the real one, or less."]}, "run_times": {"this_property": ["r²SCAN DFPT Raman tensors and χ⁽²⁾ with their ground state (14 atoms, 4×4×4 k-mesh, 7×7×7 k-mesh for the density and further k-points of its own for the field's response): 2.8 min on 16 vCPUs (Intel Xeon)."]}}